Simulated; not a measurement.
{"conductor": "RhAl (CsCl type)", "space_group": "Pm-3m (221)", "shape": "a free-standing wire along [100]", "atoms_in_the_bare_cut's_repeat": "Al12Rh12", "nominal_diameter_nm_at_r²SCAN's_lattice": 1.16, "series": ["The wires of RhAl (CsCl type) along [100]", "Conductors' bare wires of about 1.25 nm in diameter"], "about": "The ballistic conductance counts the channels that are open along the current, with the atoms at rest. It's the most that this perfect periodic structure could pass, with ideal contacts, and isn't a resistivity: a real line conducts far less once it's longer than a mean free path, and roughness can scatter its surface's states most.", "method": "Plane-wave PAW DFT in VASP, in r²SCAN, PBEsol, RPBE and PBEsol+SOC, at 450 eV, with the datasets Al and Rh_pv, about 11 Å of vacuum and no dipole correction. The structure is r²SCAN's, and in PBEsol and RPBE it's scaled evenly to that method's own bulk volume, without being relaxed again. PBEsol+SOC adds spin–orbit coupling to PBEsol's converged potential, without further self-consistency. The self-consistent run, which gives the work function, has a Gaussian smearing of 0.06 eV, and k-points that span 60 Å or more. In its fixed potential we took the bands and their slopes at 60 k-points in r²SCAN, on a mesh that is 3 times as fine near the Fermi level. Our own script then continued each level linearly across its cell of that mesh, found the chemical potential at 300 K, and averaged the number of open channels over the electrons' energies. The bulk's values are calculated likewise, along the same direction. The nominal diameter and cross-section are those of a cylinder that holds the conductor's atoms at the bulk's mean volume for an atom. The excess energy is at 0 K, over as much of the bulk crystal as its atoms make. 1 fΩ m² is 10⁻¹⁵ Ω m², and one quantum is 77.5 µS.", "structure_found_by": "Of the round cuts of about this diameter through the crystal, we took the one that breaks the fewest bonds for its girth and keeps near the formula, by a count of bonds and not by DFT. It keeps r²SCAN's bulk lattice along its axis, in the shortest repeat. PBEsol relaxed all its atoms, both as cut and from a shaken start with no symmetry. The shaken one ended no lower, to within 8 meV, so r²SCAN then relaxed the other. Longer repeats and other packings weren't searched, so it needn't be the lowest form, and a real wire might reconstruct or break up. r²SCAN's relaxation has 0.1 eV of smearing, and k-points that span 40 Å or more. With those it also tried a start with parallel moments and one with mixed signs. No moment of 0.1 μB stayed that lowers the cell by 3 meV, so the final runs start with no spin. r²SCAN was also searched again with its final run's settings, from parallel and mixed moments, and the lowest settled state is taken if it's over 3 meV lower, in that method alone and with no further relaxation.", "tests": "Our sums gave free electrons' exact conductance within 1% in one, two and three dimensions, but they can miscount at a node or a small gap, usually upwards, unless the mesh there is very fine. Several metals' bulk conductances are within about 1% of those that a second code, our DFT code, gave by another method, and CoSi's and CuAl2's within 3%. A finer mesh moved most tested bulks' by at most about 1%. In six wires, of Cu, Ru, Mo, NiAl, CoSi and NbAs, a cutoff of 600 eV, 5 Å more vacuum or denser k-points in the self-consistent run moved r²SCAN's conductance by at most 1.3%, its excess energy by 0.2% and its work function by 0.09 eV (2%). Two other settings matter more. ", "lab_check": "The conductance hasn't been checked against measurements. The work functions missed our check, on 24 clean faces of ten elements, in films of 1.5 nm or more, against Derry, Kern and Worth's recommended values (as arXiv:1902.07811 quotes them). On average r²SCAN's were 0.28 eV (5.9%) off, PBEsol's 0.20 eV (4.2%) and RPBE's 0.41 eV (8.7%), mostly too low, where our mark was 5%. Their changes between faces were 38 to 43% off, against a mark of 35%, though about 89% had the right sign.", "results": {"r²SCAN": {"ballistic_conductance_along": {"[100]": {"in_quanta_of_2e2_over_h": 10.5, "per_area_of_the_cross_section_per_fOhm_m2": 0.763, "the_bulk's_per_fOhm_m2": 0.469, "over_the_bulk's": 1.63, "quanta_with_the_chemical_potential_shifted_by_eV": {"-0.2": 10.5, "-0.1": 11.6, "+0.1": 8.91, "+0.2": 8.48}, "conductivity_over_the_bulk's_if_all_states_had_one_lifetime": 1.25}}, "density_of_states_at_the_chemical_potential_per_eV_and_atom_of_the_conductor": 0.366, "the_bulk's_density_of_states": 0.217, "work_function_eV": 4.4, "excess_energy_eV_per_atom": 0.67, "excess_energy_per_nominal_surface_J_m2": 2.37}, "PBEsol": {"lengths_scaled_by": 0.9982, "ballistic_conductance_along": {"[100]": {"in_quanta_of_2e2_over_h": 10.8, "per_area_of_the_cross_section_per_fOhm_m2": 0.787, "the_bulk's_per_fOhm_m2": 0.482, "over_the_bulk's": 1.63, "quanta_with_the_chemical_potential_shifted_by_eV": {"-0.2": 10.3, "-0.1": 11.5, "+0.1": 9.26, "+0.2": 9.0}, "conductivity_over_the_bulk's_if_all_states_had_one_lifetime": 1.23}}, "density_of_states_at_the_chemical_potential_per_eV_and_atom_of_the_conductor": 0.401, "the_bulk's_density_of_states": 0.233, "work_function_eV": 4.43, "excess_energy_eV_per_atom": 0.691, "excess_energy_per_nominal_surface_J_m2": 2.45}, "RPBE": {"lengths_scaled_by": 1.0138, "ballistic_conductance_along": {"[100]": {"in_quanta_of_2e2_over_h": 10.7, "per_area_of_the_cross_section_per_fOhm_m2": 0.757, "the_bulk's_per_fOhm_m2": 0.479, "over_the_bulk's": 1.58, "quanta_with_the_chemical_potential_shifted_by_eV": {"-0.2": 10.2, "-0.1": 11.2, "+0.1": 8.78, "+0.2": 8.95}, "conductivity_over_the_bulk's_if_all_states_had_one_lifetime": 1.18}}, "density_of_states_at_the_chemical_potential_per_eV_and_atom_of_the_conductor": 0.432, "the_bulk's_density_of_states": 0.254, "work_function_eV": 4.26, "excess_energy_eV_per_atom": 0.565, "excess_energy_per_nominal_surface_J_m2": 1.94}, "PBEsol+SOC": {"lengths_scaled_by": 0.9982, "ballistic_conductance_along": {"[100]": {"in_quanta_of_2e2_over_h": 10.3, "per_area_of_the_cross_section_per_fOhm_m2": 0.754, "the_bulk's_per_fOhm_m2": 0.478, "over_the_bulk's": 1.58, "quanta_with_the_chemical_potential_shifted_by_eV": {"-0.2": 10.3, "-0.1": 11.3, "+0.1": 9.37, "+0.2": 9.03}, "conductivity_over_the_bulk's_if_all_states_had_one_lifetime": 1.17}}, "density_of_states_at_the_chemical_potential_per_eV_and_atom_of_the_conductor": 0.4, "the_bulk's_density_of_states": 0.234}}, "agreement_on_the_conductance_per_area": {"[100]": {"range_across_methods_as_percent_of_their_mean": 4, "it_is": "above the bulk's in every method"}}, "inside_the_wire": {"about": "In r²SCAN. The shares of the conductance along [100] weigh each state by its projections on the atoms' spheres, which favour d orbitals.", "a_bond_joins_atoms_of_the_ideal_cut_within_A": 3.09, "percent_of_the_bulk's_bonds_lost": 22, "mean_change_in_a_bond's_length_percent": -1.1, "widest_distance_across_between_nuclei_A": 11.4, "percent_of_atoms_that_lost_a_bond": 67, "percent_of_the_conductance_on_those": 75}, "structure_in_r²SCAN": {"repeat_A": [[2.9774, 0.0, 0.0]], "currents'_directions": {"[100]": [1.0, 0.0, 0.0]}, "atoms_A": [["Al", 1.489, 5.977, 9.916], ["Rh", 0.0, 4.502, 8.444], ["Rh", 0.0, 4.502, 11.388], ["Rh", 0.0, 7.43, 8.451], ["Rh", 0.0, 7.43, 11.381], ["Al", 1.489, 3.023, 9.916], ["Al", 1.489, 5.971, 6.959], ["Al", 1.489, 5.971, 12.873], ["Al", 1.489, 8.994, 9.916], ["Al", 1.489, 2.934, 6.87], ["Al", 1.489, 2.933, 12.962], ["Al", 1.489, 8.975, 6.9], ["Al", 1.489, 8.975, 12.932], ["Rh", 0.0, 1.616, 11.417], ["Rh", 0.0, 1.616, 8.415], ["Rh", 0.0, 4.468, 14.283], ["Rh", 0.0, 4.468, 5.549], ["Rh", 0.0, 7.464, 14.285], ["Rh", 0.0, 7.464, 5.548], ["Rh", 0.0, 10.238, 8.373], ["Rh", 0.0, 10.238, 11.459], ["Al", 1.489, 0.284, 9.916], ["Al", 1.489, 5.963, 15.616], ["Al", 1.489, 5.963, 4.216]]}, "run_times": ["r²SCAN relaxation of a bulk crystal, in VASP, 2 runs (2 atoms): 19 to 41 s each on 16 vCPUs (AMD EPYC, Intel Xeon).", "r²SCAN bands of a bulk crystal, in VASP (2 atoms): 330 s on 16 vCPUs (AMD EPYC).", "PBEsol relaxation of a bulk crystal, in VASP, 2 runs (2 atoms): 8 to 13 s each on 16 vCPUs (AMD EPYC).", "PBEsol bands of a bulk crystal, in VASP (2 atoms): 99 s on 16 vCPUs (AMD EPYC).", "RPBE relaxation of a bulk crystal, in VASP, 2 runs (2 atoms): 7 to 17 s each on 16 vCPUs (Intel Xeon).", "RPBE bands of a bulk crystal, in VASP (2 atoms): 109 s on 16 vCPUs (AMD EPYC).", "PBEsol bands with spin–orbit coupling of a bulk crystal, in VASP (2 atoms): 433 s on 16 vCPUs (AMD EPYC).", "PBEsol relaxation of a wire, in VASP, 2 runs (24 atoms): 380 to 386 s each on 32 vCPUs (AMD EPYC, Intel Xeon).", "r²SCAN relaxation of a wire, in VASP (24 atoms): 311 s on 32 vCPUs (Intel Xeon).", "r²SCAN single point of a wire, in VASP, 4 runs (24 atoms): 463 to 1,313 s each on 32 vCPUs (AMD EPYC, Intel Xeon).", "r²SCAN bands of a wire, in VASP (24 atoms): 864 s on 32 vCPUs (AMD EPYC).", "r²SCAN single point of a bulk crystal, in VASP (2 atoms): 47 s on 16 vCPUs (Intel Xeon).", "PBEsol bands of a wire, in VASP (24 atoms): 1,068 s on 32 vCPUs (AMD EPYC).", "PBEsol single point of a bulk crystal, in VASP (2 atoms): 13 s on 16 vCPUs (Intel Xeon).", "RPBE bands of a wire, in VASP (24 atoms): 1,157 s on 32 vCPUs (Intel Xeon).", "RPBE single point of a bulk crystal, in VASP (2 atoms): 14 s on 16 vCPUs (Intel Xeon).", "PBEsol bands with spin–orbit coupling of a wire, in VASP (24 atoms): 3,892 s on 32 vCPUs (AMD EPYC)."]}